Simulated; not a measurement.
{"formula": "SrYGa2", "space_group": "P4/mmm", "property": "optical response and colour of a metal", "method": {"name": "r²SCAN", "program": "dft", "known_error": "In our tests on 21 metals, its reflectance near 633 nm missed the measured one by 4 percentage points in the median, but by 19 to 28 in copper, TiN and AuAl₂, and in an earlier test by 38 in VN."}, "notes": ["The spectrum is that of independent particles, without local fields or spin–orbit coupling. The free electrons' damping isn't calculated, but taken as 0.1 eV. The transitions between bands are smeared by 0.1 eV, and their lifetimes, which would smooth peaks and dips, are left out.", "A reflectance is a flat surface's at normal incidence, and the colour is that of its mirror reflection in daylight. They and ε are means over polarisations. The film is free-standing and has that mean ε, and the sunlight is AM1.5G. The sphere is far smaller than the wavelength, and a value for a range is a mean over photon energy.", "The lowest plasmon is taken as the first energy at which ε₁ rises through zero with an ε₂ under 2, or under 5 if that zero is sharp. The strongest peak of energy loss can lie far higher. Over 8 eV ε₁ often grazes zero, so the plasmon can be many eV wide, and another zero could have counted. Its energy hasn't been tested against measurement."], "values": {"unscreened_plasma_energy_of_free_electrons_eV": 4.53, "least_unscreened_plasma_energy_over_polarisations_eV": 3.53, "polarisation_of_plasmon_and_onset": "across c", "lowest_plasmon_eV": 12.61, "interband_onset_eV": null, "reflectance_percent": {"450 nm": 60, "550 nm": 62, "633 nm": 59, "650 nm": 59}, "permittivity_at_633_nm": {"ε1": -2.9, "ε2": 25}, "interband_ε2": {"0.5 eV": 29, "0.75 eV": 19, "1 eV": 17, "1.25 eV": 28, "1.5 eV": 23, "2 eV": 24, "3 eV": 10, "5 eV": 5.1}, "plasmonic_quality_−ε1/ε2_at_633_nm": 0.12, "colour_CIELAB": {"L*": 83, "a*": -3, "b*": 1, "C*": 3}, "sunlight_absorbed_by_an_opaque_piece_percent": 40, "daylight_through_a_10_nm_film_percent": 21, "width_of_hyperbolic_range_eV": 0.0, "absorption_of_a_small_sphere_in_water_um2_per_um3": {"400 to 700 nm": 17, "700 to 1350 nm": 5.7}, "mean_interband_ε2_from_800_to_2500_nm": 22}, "structure": {"cell": {"a": 3.764, "c": 7.273}, "sites": [["Sr", "1a", 0, 0, 0], ["Y", "1b", 0, 0, 0.5], ["Ga", "2h", 0.5, 0.5, 0.291]], "relaxed_in": "r²SCAN", "starting_structure": "a calculated one from the Alexandria database"}, "ground_state": {"method": "r²SCAN", "program": "dft", "energy_above_hull_meV_per_atom": 101, "magnetic_order": "none"}, "notes_on_the_results": {"notes": ["The free electrons' plasma energy is 4.53 eV (5.0 across c and 3.5 along c). The plasmon is given for light polarised across c, where the crystal conducts best. That polarisation's ε₁ first rises through zero at 1.13 eV, but with an ε₂ of 16 that is too damped to count as a plasmon. The lowest zero that is sharp, or has little loss, is the plasmon at 12.61 eV.", "Up to 8 eV, the mean ε₂ of the transitions between bands has a local peak of 29 at 1.3 eV. For light polarised across c, the ε₂ of the transitions between bands is already over 1 at 0.3 eV, the lowest energy that is looked at, so no onset is given. A clear window, in which it stays under 1 just above the plasmon, is looked for only where the plasmon lies under 5 eV.", "At 633 nm, depending on the polarisation, it reflects 61% across c and 54% along c, a contrast of 7 points.", "The absorption of a small sphere of it in water has no strong, clear peak between 0.5 and 5 eV, but rises to 97 μm² per μm³ by 5 eV. The sphere's plasmon needs ε₁ near −3.5 and a small ε₂.", "From 1.31 eV to 1.87 eV, ε₁ is negative for one polarisation and positive for another, and that is the widest of several such stretches. But to count as hyperbolic it has to be larger in size than ε₂ in both, and no such range is 0.05 eV wide. Within that stretch it comes nearest at 1.48 eV, where ε is 6.6 + 22i across c and −12 + 28i along c."]}, "run_times": {"this_property": ["r²SCAN single point with independent-particle optics (4 atoms, 576 k-points, 65 bands, k·p interpolation between the k-points): 37 s on 4 vCPUs (AMD EPYC)."]}}